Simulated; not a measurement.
{"formula": "Mn3Sn", "space_group": "P6_3/mmc", "property": "sound speeds, the Debye temperature, and rough estimates of the thermal conductivity", "method": {"name": "Christoffel's equation for sound, starting from the crystal as relaxed in BLYP", "program": "dft", "run_in": "BLYP", "by_quantity": ["Debye temperature, longitudinal speed of sound, transverse speed of sound: BLYP, from the elastic constants"], "in_general": "The elastic constants, from strained cells in the ground state's own method, give the speeds and the Debye temperature. Cahill's model gives the conductivity of a glass, and Slack's formula a rough one for the crystal, with no scattering calculated and the anharmonicity guessed from Poisson's ratio. In our test on 51 measured crystals, with r²SCAN's elastic constants, Slack's was typically off by a factor of 2.6, either way. The ground state's own program gives the stresses. Our own scripts fit the elastic constants to them, and apply the published formulas.", "caveats": ["Real crystals have a little extra Mn on the Sn sites. This is the ideal Mn₃Sn."]}, "caution": "Some of these results are doubtful; see the notes after them.", "structure": {"cell": {"a": 5.684, "c": 4.418}, "sites": [["Mn", "6h", 0.8494, 0.6988, 0.25], ["Sn", "2c", "1/3", "2/3", 0.25]], "relaxed_in": "BLYP", "starting_structure": "a measured one from the Crystallography Open Database"}, "values": {"longitudinal_sound_speed_of_a_polycrystal_in_km/s": 4.19, "shear_sound_speed_of_a_polycrystal_in_km/s": 2.26, "Debye_mean_of_the_sound_speeds_in_km/s": 2.52, "highest_sound_speed_in_any_direction_in_km/s": 4.24, "lowest_sound_speed_in_any_direction_in_km/s": 2.1, "acoustic_impedance_of_a_polycrystal_in_MRayl": 32.0, "Debye_temperature_from_the_elastic_constants_in_K": 301, "least_lattice_thermal_conductivity_at_300_K_by_Cahill's_model_in_W/(m_K)": 0.73, "lattice_thermal_conductivity_at_300_K_by_Slack's_formula_in_W/(m_K)": null}, "notes_on_the_results": {"notes": ["Sound, from the elastic constants by the DFT code's BLYP: in a polycrystal 4.19 km/s lengthwise and 2.26 in shear, from a bulk modulus of 82.2 GPa, a shear modulus of 38.8 GPa and a density of 7.62 g/cm³. Its acoustic impedance is 32.0 MRayl.", "The three waves' speeds in km/s are 4.15, 2.39 and 2.10 along a; 4.19, 2.39 and 2.39 along c. Over all directions they range from 2.10 to 4.24.", "Debye temperature: 301 K, from a mean speed of 2.52 km/s, which is over the single crystal's directions and weights the slowest waves most.", "Cahill's model gives 0.73 W/(m K) at 300 K for the conductivity that its lattice would have as a glass, which is roughly the least that it could have.", "In BLYP it is a metal, whose electrons carry and scatter heat, so Slack's estimate is left out.", "A strain moves atoms by up to 0.06 Å, so a constant may depend on the strain's size."], "on_the_method": {"caveats": ["Its ground state is ferrimagnetic by opposed spins, unequal in size or number, on sites that are all alike in the starting structure."]}}, "run_times": {"this_calculation": ["BLYP relaxation in a fixed cell for the elastic constants, 7 runs (8 atoms, 2,160 k-points, spin-polarised): from 2.0 min (3 steps) to 6.5 min (6 steps) on 16 vCPUs, summing to 29 min.", "BLYP single point for the elastic constants (8 atoms, 2,160 k-points, spin-polarised): 69 s on 16 vCPUs (AMD EPYC).", "Together these used 8.0 vCPU-hours."]}}